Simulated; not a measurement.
{"formula": "Y5SnS5", "space_group": "C2/m", "property": "relaxed structure and formation energy", "method": {"name": "r²SCAN+rVV10", "program": "dft"}, "notes": ["A learned potential took the relaxation's first steps, and DFT finished it. No distortion of lower symmetry was looked for, except any that an order of spins or orbitals brings, so the crystal may be unstable against one.", "The values with spin–orbit coupling rest on a further run, with no atom moved. All the others leave it out.", "The hull is built from a list of measured and predicted phases of these elements, in the same method. Most of those were relaxed by a learned potential and then loosely by DFT, which in a few left the potential's cell as it was.", "In our tests the cohesive energies of 22 transition metals missed by 0.4 eV per atom on average, and a compound carries its elements' errors in proportion.", "The states at the Fermi level are averaged over about 0.1 eV.", "A label such as Y1 counts that element's sites, in the structure's order.", "Our list of phases has no other structure of this formula, so none was compared."], "values": {"formation_energy_eV_per_atom": -2.06, "energy_above_hull_meV_per_atom": 81, "cohesive_energy_eV_per_atom": 5.75, "band_gap_eV": 0.0, "states_at_fermi_level_per_eV_per_atom": 0.19, "unenhanced_sommerfeld_coefficient_mJ_per_K2_per_mol_of_atoms": 0.45, "density_g_per_cm3": 4.42, "volume_Å3_per_atom": 24.72, "magnetic_order": "none", "formation_energy_with_spin_orbit_eV_per_atom": -2.061, "band_gap_with_spin_orbit_eV": 0.0, "states_at_fermi_level_with_spin_orbit_per_eV_per_atom": 0.19, "dimensions_of_bonding": 3, "is_polar": false, "nearest_neighbours_Å": {"Y–S": 2.73, "Y–Sn": 2.83}, "neighbours": {"Y1": "2 Sn at 2.83 Å and 4 S (2 at 2.84 and 2 at 2.85 Å)", "Y2 and Y3": "5 S at 2.73 to 2.84 Å and 1 Sn at 2.90 to 2.92 Å", "Sn": "6 Y (2 at 2.83, 2 at 2.90 and 2 at 2.92 Å) [octahedron]", "S1": "4 Y (2 at 2.75 and 2 at 2.79 Å)", "S2": "5 Y at 2.73 to 2.84 Å", "S3": "5 Y (1 at 2.83, 3 at 2.84 and 1 at 2.85 Å)"}, "shortest_distances_of_other_pairs_Å": {"Y–Y": 3.82}, "lowest_mixture_of_other_formulas": [{"formula": "Y5S6", "space_group": "C2/m", "share_of_atoms": 0.812, "formation_energy_eV_per_atom": -2.397, "structure_is_from": "Alexandria"}, {"formula": "Y5Sn3S", "space_group": "P6_3/mcm", "share_of_atoms": 0.102, "formation_energy_eV_per_atom": -1.31, "structure_is_by_analogy": true}, {"formula": "YSn2", "space_group": "Cmcm", "share_of_atoms": 0.085, "formation_energy_eV_per_atom": -0.69, "structure_is_from": "the Materials Project"}], "energy_above_that_mixture_meV_per_atom": 81}, "structure": {"cell": {"a": 12.61, "b": 5.662, "c": 8.03, "beta": 108.45}, "sites": [["Y", "2a", 0, 0, 0], ["Y", "4i", 0.3301, 0, 0.6542], ["Y", "4i", 0.3342, 0, 0.1808], ["Sn", "2b", 0, 0.5, 0], ["S", "2d", 0, 0.5, 0.5], ["S", "4i", 0.1685, 0, 0.3335], ["S", "4i", 0.1734, 0, 0.8421]], "relaxed_in": "r²SCAN+rVV10", "before_relaxation": {"source": "a calculated one from the Alexandria database", "space_group": "C2/m", "cell": {"a": 12.666, "b": 5.699, "c": 8.072, "beta": 108.38}, "sites": [["Y", "2a", 0, 0, 0], ["Y", "4i", 0.33, 0, 0.6535], ["Y", "4i", 0.3338, 0, 0.1814], ["Sn", "2b", 0, 0.5, 0], ["S", "2d", 0, 0.5, 0.5], ["S", "4i", 0.1681, 0, 0.3337], ["S", "4i", 0.1737, 0, 0.8428]]}}, "notes_on_the_results": {"notes": ["Through its 4 S, Y1 shares edges with 2 Y, and corners with 12 Y (Y–S–Y 91 to 180°). Through its 5 S, Y2 shares edges with 5 Y, and corners with 9 Y (Y–S–Y 92 to 180°). Through its 5 S, Y3 shares edges with 6 Y, and corners with 7 Y (Y–S–Y 91 to 180°). That count leaves out Sn.", "The formation energy is relative to hcp Y (ferromagnetic in r²SCAN+rVV10, unlike the real metal; the moments lower that metal by about 40 meV per Y atom), grey Sn and orthorhombic S₈.", "No lower state came from starting with parallel spins."], "on_the_method": {"known_error": "On compounds with a large volume per atom in our tests, it missed measured formation enthalpies by 0.06 eV per atom and volumes by 1.7% on average. Its competing phases and elements may have used any of our builds. Put on one zero, their energies agreed within 0.13 meV per atom in nine of ten, but about one magnetic run in fifty ended in another state."}}, "run_times": {"relaxation_and_ground_state": ["The learned potential PET-MAD, first guess at the structure, which DFT may not use (11 atoms): 13 s on 4 vCPUs (AMD EPYC).", "r²SCAN+rVV10 single point (11 atoms, 36 k-points, spin-polarised): 11 s on 4 vCPUs (AMD EPYC).", "r²SCAN+rVV10 single point, 4 runs (11 atoms): from 5 s (135 k-points, light settings) to 9 s (384 k-points) on 16 vCPUs (AMD EPYC), summing to 28 s.", "r²SCAN+rVV10 relaxation (11 atoms, 162 k-points, 5 steps): 9 s on 16 vCPUs (AMD EPYC).", "r²SCAN+rVV10 single point with band energies (11 atoms, 192 k-points, bands at 239 k-points): 14 s on 16 vCPUs (AMD EPYC).", "r²SCAN+rVV10 single point with density of states (11 atoms, 75 k-points, 600-point k-mesh for the density of states): 10 s on 16 vCPUs (AMD EPYC).", "r²SCAN+rVV10+SOC single point with density of states (11 atoms, 75 k-points, 600-point k-mesh for the density of states): 44 s on 16 vCPUs (AMD EPYC).", "Together these used 30 vCPU-minutes."]}}